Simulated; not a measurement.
{"formula": "MgCd7Te8", "space_group": "F-43m", "property": "vacancy", "of": {"defect": "Mg vacancy", "charge": 0}, "method": {"name": "r²SCAN+rVV10 supercell, relaxed in a fixed cell", "program": "dft", "known_error": "In 25 pure metals the vacancy's energy was 0.3 eV from the measured one on average and up to 1.1 eV off, and five vacancies other than O's in compounds with a gap were 0.2 to 1.1 eV too low; no alloy or metallic compound was checked, and of magnetic compounds only two oxides, whose O vacancies were 0.3 and 0.9 eV too high."}, "notes": ["It is in a supercell of 64 atoms that repeats every 13.0 Å.", "In the compound the chemical potential of Mg is at most its element's, and wherever it is lower, the vacancy costs less by as much.", "A hybrid might put the form with bonded anions lowest, since a functional without exact exchange favours holes that are spread out. HSE with 34.5% exact exchange and spin–orbit coupling puts the Te–Te pair of CdTe's Cd vacancy 0.52 eV under the tetrahedral form (Kavanagh et al., arXiv:2103.00984).", "This functional tends to spread holes that may really be localised, with a distortion and a deep level, and no starting structure was made to localise a single one.", "Only the neutral defect was calculated, though in a crystal with a gap a charged one may cost less.", "The values leave out spin–orbit coupling.", "The remaining notes are on the crystal's structure and ground state.", "The gap in r²SCAN+rVV10 is typically 20 to 30% too narrow, by our tests.", "With spin–orbit coupling a gap in r²SCAN+rVV10 is usually too narrow, so it needn't be nearer the real one than the gap without."], "caution": "The crystal's structure or ground state is in some doubt; see the notes after the results.", "structure": {"cell": {"a": 13.013}, "sites": [["Mg", "4a", 0, 0, 0], ["Cd", "4b", 0.5, 0.5, 0.5], ["Cd", "24g", 0.0007, 0.25, 0.25], ["Te", "16e", 0.1236, 0.1236, 0.1236], ["Te", "16e", 0.625, 0.625, 0.625]], "relaxed_in": "r²SCAN+rVV10", "starting_structure": "an ordered model of a disordered alloy, made by putting other elements into a structure from the Materials Project or the Crystallography Open Database and relaxing it with the learned potential PET-OMat"}, "values": {"formation_energy_with_its_atom_put_in_its_element_eV": 3.88, "the_same_with_no_atom_moved_eV": 4.24, "element_as": "hcp Mg (space group P6_3/mmc)", "change_of_net_moment_muB": 0.0}, "ground_state": {"method": "r²SCAN+rVV10", "program": "dft", "energy_above_hull_meV_per_atom": 1, "magnetic_order": "none"}, "notes_on_the_results": {"notes": ["Relaxing moves the nearest atoms: 4 Te by 0.27 Å inwards.", "The crystal's gap in r²SCAN+rVV10 is 1.37 eV, and the vacancy leaves 2.0 holes in the valence band or near it.", "A learned potential (PET-OMat) gave DFT its first guess, and found no other low minimum by pushing the atoms around this vacancy. A further starting structure for DFT had a new bond between two of the vacancy's anions. That gave no clearly lower form. Also relaxed: the same site from a starting structure with bonded anions, 0.20 eV higher (its largest move is Te's 0.87 Å and its shortest new contact is Te–Te at 2.82 Å).", "The remaining notes are on the crystal's structure and ground state.", "The ground state's band edges weren't searched for again with spin–orbit coupling, so its gap with that may be too wide."]}, "run_times": {"this_property": ["The learned potential PET-OMat, relaxations of a supercell with a vacancy (63 atoms, 1 defect position): 29 s on 16 vCPUs (AMD EPYC).", "r²SCAN+rVV10 relaxation in a fixed cell, 3 runs (4 k-points): from 29 s (63 atoms, 4 steps) to 55 s (63 atoms, 6 steps) on 16 vCPUs (AMD EPYC), summing to 1.9 min.", "r²SCAN+rVV10 single point, 5 runs (63 atoms): from 38 s (2×2×2 k-mesh) to 65 s (4 k-points, spin-polarised) on 16 vCPUs (AMD EPYC), summing to 4.2 min.", "r²SCAN+rVV10 single point, 2 runs: 18 s (16 atoms, 32 k-points) and 72 s (63 atoms, 4 k-points) on 4 vCPUs (AMD EPYC).", "Together these used 1.9 vCPU-hours.", "Its runs, timed or not, include those on the perfect crystal, but not any shared ones behind its element's energy."]}}